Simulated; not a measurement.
{"formula": "Hf2Fe3Si4", "space_group": "Cmce", "property": "electric field gradients and quadrupole couplings", "method": {"name": "r²SCAN", "program": "dft", "known_error": "In our tests on 74 crystals, none a known magnet or with a U, 83 quadrupole couplings lay typically 10% from the measured ones, but small ones can be far off, and in four salts with nearly degenerate d orbitals Fe's Mössbauer splittings were mostly 1.6 to 3 times too large."}, "notes": ["The gradients are for atoms at rest. Vzz is the tensor's principal value of largest size. A coupling is the size of eQVzz/h, for the isotope's tabulated quadrupole moment Q (Stone, IAEA, INDC(NDS)-0833, 2021). A site's number counts its element's sites in the structure's order.", "Spin–orbit coupling is left out, which can move the gradients at and beside Hf. In our tests it moved some heavy elements' by next to nothing, and Bi's in Bi₂Se₃ by over half.", "The gradients are those of the magnetic state, whose order, uneven filling of the orbitals or slight distortion can give a site a gradient or an asymmetry that the structure's symmetry forbids. Where it makes a site's atoms differ, the largest is given. An NQR line leaves out the hyperfine field of that order, which would split it.", "The remaining notes are on the crystal's structure and ground state.", "r²SCAN puts the magnetic metals Cr, Fe and Co too low in energy beside many of their compounds, so one that has been made can seem unstable, most of all where that element is among its competing phases.", "r²SCAN can give a metal moments that are too large, or that the real one lacks, and can choose the wrong order."], "structure": {"cell": {"a": 5.115, "b": 13.976, "c": 6.754}, "sites": [["Hf", "8f", 0, 0.1029, 0.3981], ["Fe", "4a", 0, 0, 0], ["Fe", "8e", 0.25, 0.2671, 0.25], ["Si", "8e", 0.25, 0.4368, 0.25], ["Si", "8f", 0, 0.1724, 0.02]], "relaxed_in": "r²SCAN", "starting_structure": "a calculated one from the Alexandria database"}, "values": {"sites": {"Hf": {"Vzz_1e21_V_per_m2": 17.1, "asymmetry": 0.77, "Vzz_axis": "at 65° to its shortest bond (to Si)", "isotope": "177Hf", "quadrupole_coupling_size_MHz": 1390, "highest_NQR_line_MHz": 279}, "Fe1": {"Vzz_1e21_V_per_m2": -5.12, "asymmetry": 0.17}, "Fe2": {"Vzz_1e21_V_per_m2": 4.56, "asymmetry": 0.62}, "Si1": {"Vzz_1e21_V_per_m2": 3.54, "asymmetry": 0.48}, "Si2": {"Vzz_1e21_V_per_m2": -1.9, "asymmetry": 0.58}}}, "ground_state": {"method": "r²SCAN", "program": "dft", "energy_above_hull_meV_per_atom": 30, "magnetic_order": "ferromagnetic"}, "notes_on_the_results": {"notes": ["At Fe1, Fe2, Si1 and Si2, a coarser mesh of k-points may change the gradient by up to a quarter, or by 0.04 × 10²¹ V/m² where it is small."]}, "run_times": {"this_property": ["r²SCAN single point with electric field gradients, 2 runs (18 atoms, spin-polarised): 1.8 min (420 k-points) and 2.5 min (756 k-points) on 16 vCPUs (Intel Xeon)."]}}